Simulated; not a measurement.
{"formula": "Pr2Fe12P7", "space_group": "P3", "property": "relaxed structure and formation energy", "method": {"name": "r²SCAN", "program": "our DFT code", "known_error": "On magnetic metals in our tests, it missed measured formation enthalpies by 0.08 eV per atom and volumes by 2% on average. Its competing phases and elements may have used any of our builds. Put on one zero, their energies agreed within 0.13 meV per atom in nine of ten, but about one magnetic run in fifty ended in another state."}, "notes": ["A learned potential took the relaxation's first steps, and DFT finished it. No distortion of lower symmetry was looked for, except any that an order of spins or orbitals brings, so the crystal may be unstable against one.", "The hull is built from a list of measured and predicted phases of these elements, in the same method. Most of those were relaxed by a learned potential and then loosely by DFT, which in a few left the potential's cell as it was.", "The states at the Fermi level are averaged over about 0.1 eV.", "A label such as Pr1 counts that element's sites, in the structure's order.", "Pr is calculated as trivalent, with its 4f electrons held in the core, so their moment and levels are left out. Its PAW file is pslibrary's, regenerated with an added f projector that was set by agreement with VASP.", "Holding 4f in the core leaves false steps in formation energy from one lanthanide to the next. The energy above the hull mostly cancels these steps. r²SCAN puts the magnetic metals Cr, Fe and Co too low in energy beside many of their compounds, so one that has been made can seem unstable, most of all where that element is among its competing phases. In our tests, the formation energies of CoSb, Co₂P, Zr₂Co, HfCo₂, FeGe, FeSi and Cr₃Si lay about 0.1 to 0.2 eV per atom above measured ones, but those of Pt's alloys with Cr or Fe (CrPt₃, FePt, FePt₃ and Fe₃Pt) lay about as far below. A frozen 4f shell overstates the lanthanides' contraction.", "A non-collinear magnetic order, of which none was calculated, may be lower.", "r²SCAN can give a metal moments that are too large, or that the real one lacks, and can choose the wrong order."], "values": {"formation_energy_eV_per_atom": -0.493, "energy_above_hull_meV_per_atom": 84, "band_gap_eV": 0.0, "states_at_fermi_level_per_eV_per_atom": 0.65, "unenhanced_sommerfeld_coefficient_mJ_per_K2_per_mol_of_atoms": 1.54, "density_g_per_cm3": 6.91, "volume_Å3_per_atom": 13.38, "magnetic_order_without_4f_moments": "antiferromagnetic", "kind_of_order_is_decided_in_this_method": true, "net_moment_without_4f_moments_μB_per_formula_unit": 0.0, "dimensions_of_bonding": 3, "is_polar": true, "nearest_neighbours_Å": {"Fe–P": 2.22, "Pr–P": 2.9}, "neighbours": {"Pr1": "6 P (3 at 2.90 and 3 at 2.93 Å), 9 Fe (3 at 3.08, 3 at 3.15 and 3 at 3.18 Å) and 2 Pr at 3.74 Å [PrP₆ trigonal prism; 3 more P at 3.84 Å]", "Pr2": "6 P (3 at 2.92 and 3 at 2.98 Å), 12 Fe at 3.10 to 3.21 Å and 2 Pr at 3.74 Å [PrP₆ trigonal prism; 3 more P at 3.85 Å]", "Fe1 and Fe2": "4 P at 2.30 to 2.43 Å, 5 Fe at 2.50 to 3.06 Å and 3 Pr at 3.08 to 3.21 Å [FeP₄ tetrahedron, angles 106 to 113°]", "Fe3": "5 P (4 at 2.37 to 2.56 and 1 at 2.92 Å) and 9 Fe at 2.60 to 3.06 Å [1 more P at 3.51 Å]", "Fe4": "4 P at 2.22 to 2.43 Å, 7 Fe at 2.50 to 2.87 Å and 1 Pr at 3.18 Å [FeP₄ tetrahedron, angles 99 to 119°]", "P1": "9 Fe (3 at 2.22, 3 at 2.44 and 3 at 2.56 Å)", "P2": "7 Fe at 2.30 to 2.43 Å and 2 Pr at 2.92 and 2.98 Å", "P3": "7 Fe (6 at 2.28 to 2.49 and 1 at 2.92 Å) and 2 Pr at 2.90 and 2.93 Å"}, "lowest_mixture_of_other_formulas": [{"formula": "Fe3P", "space_group": "I-4", "share_of_atoms": 0.667, "formation_energy_eV_per_atom": -0.264, "structure_is_from": "the Materials Project"}, {"formula": "PrP", "space_group": "Fm-3m", "share_of_atoms": 0.191, "formation_energy_eV_per_atom": -1.764, "structure_is_from": "the Materials Project"}, {"formula": "FeP", "space_group": "Pnma", "share_of_atoms": 0.143, "formation_energy_eV_per_atom": -0.45, "structure_is_from": "the Materials Project"}], "energy_above_that_mixture_meV_per_atom": 84}, "structure": {"cell": {"a": 9.314, "c": 3.739}, "sites": [["Pr", "1a", 0, 0, 0], ["Pr", "1b", "1/3", "2/3", 0.4932], ["Fe", "3d", 0.042, 0.7562, 0.4827], ["Fe", "3d", 0.0897, 0.3774, 0.0065], ["Fe", "3d", 0.4625, 0.248, 0.9227], ["Fe", "3d", 0.5118, 0.0599, 0.4659], ["P", "1c", "2/3", "1/3", 0.4015], ["P", "3d", 0.0714, 0.6283, 0.9807], ["P", "3d", 0.2565, 0.0365, 0.5065]], "relaxed_in": "r²SCAN", "before_relaxation": {"source": "a calculated one from the Materials Project", "space_group": "P-6", "cell": {"a": 9.071, "c": 3.695}, "sites": [["Pr", "1a", 0, 0, 0], ["Pr", "1d", "1/3", "2/3", 0.5], ["Fe", "3j", 0.091, 0.3881, 0], ["Fe", "3j", 0.3948, 0.2129, 0], ["Fe", "3k", 0.0487, 0.7632, 0.5], ["Fe", "3k", 0.5496, 0.1193, 0.5], ["P", "1e", "2/3", "1/3", 0], ["P", "3j", 0.072, 0.6325, 0], ["P", "3k", 0.2715, 0.0439, 0.5]]}}, "notes_on_the_results": {"notes": ["The crystal's relaxation began in space group P-6 with 21 atoms in the primitive cell, and didn't keep that symmetry.", "Through its 6 P, each Pr shares faces with 2 Pr, edges with 12 Fe, and corners with 18 Fe. Through their 4 P, Fe1 and Fe2 each share edges with 3 Pr and 5 Fe, and corners with 2 Pr and 14 Fe (Fe–P–Fe 106 to 147°). Through its 5 P, Fe3 shares edges with 1 Pr and 11 Fe, and corners with 4 Pr and 12 Fe (Fe–P–Fe 106 to 142°). Through its 4 P, Fe4 shares edges with 1 Pr and 7 Fe, and corners with 4 Pr and 12 Fe (Fe–P–Fe 103 to 147°).", "The formation energy is relative to double hcp Pr, ferromagnetic bcc Fe and black P (measured enthalpies usually start from red P or else from white P, which lies higher).", "Another structure of this formula, one from the Materials Project in space group P-6, lies 4 meV per atom below the crystal, which counts as a tie, and has nearly the same volume."]}, "run_times": {"relaxation_and_ground_state": ["The learned potential PET-OMat, first guess at the structure, which DFT may not use (21 atoms): 11 s on 4 vCPUs (AMD EPYC).", "Our DFT code, r²SCAN single point, 2 runs (21 atoms, spin-polarised): 22 s (54 k-points) and 57 s (63 k-points) on 4 vCPUs (AMD EPYC).", "Our DFT code, r²SCAN single point, 50 runs: from 10 s (21 atoms, 275 k-points, spin-polarised, light settings) to 4.2 min (42 atoms, 252 k-points, spin-polarised) on 16 vCPUs (AMD EPYC), summing to 48 min.", "Our DFT code, r²SCAN relaxation, 10 runs: from 26 s (21 atoms, 160 k-points, 7 steps) to 3.9 min (42 atoms, 84 k-points, spin-polarised, 7 steps) on 16 vCPUs (AMD EPYC), summing to 18 min.", "Our DFT code, r²SCAN single point (21 atoms, 275 k-points, spin-polarised, light settings): 4.5 min on 16 vCPUs (AMD EPYC).", "Our DFT code, r²SCAN single point with band energies (42 atoms, 252 k-points, bands at 74 k-points, spin-polarised): 3.0 min on 16 vCPUs (AMD EPYC).", "Together these used 20 vCPU-hours."]}}